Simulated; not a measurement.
{"formula": "Co5Al4Ge", "space_group": "P4/mmm", "property": "surface energy and work function", "of": {"face": "(0 0 1)", "termination": "half a plane of Ge, with Co at 1.34 Å beneath it as cut"}, "method": {"name": "r²SCAN on a slab", "program": "dft", "known_error": "In our r²SCAN tests on four faces of Fe and Ni, work functions were 0.25 to 1.0 eV too low, and Fe's mean surface energy matched measurement; other magnets' are untested."}, "notes": ["The slab was started in the crystal's magnetic order, and no other was tried at the face.", "The surface stress is rough: in our test on one face of a metal, it went from 0.8 to 1.9 N/m with the mesh and the thickness.", "The moments are sizes, for each element's outermost atoms, however deep those lie. Each is within a sphere whose radius is about 0.4 of its atom's shortest bond, so a change in that bond at the face changes the value by that alone.", "The cut leaves half of one plane on each side, and a face that ends in a whole plane can have very different values.", "The cut breaks 48.5 Co–Ge (2.43 Å), 12.1 Al–Ge (2.82 Å) and 12.1 Co–Co (2.68 Å) bonds per nm², for the two new faces together.", "The slab is bare and stoichiometric. A learned potential (PET-OMat) chose its cut and starting positions, from which r²SCAN relaxed it. A reconstruction may have been missed, and no other thickness was tried.", "The remaining notes are on the crystal's structure and ground state.", "r²SCAN puts the magnetic metals Cr, Fe and Co too low in energy beside many of their compounds, so one that has been made can seem unstable, most of all where that element is among its competing phases.", "r²SCAN can give a metal moments that are too large, or that the real one lacks, and can choose the wrong order."], "caution": "The crystal's structure or ground state is in some doubt; see the notes after the results.", "values": {"surface_energy_J_per_m2": 1.67, "work_function_eV": 4.65, "tensile_surface_stress_averaged_over_directions_N_per_m": 5.0, "outer_atoms_move_out_from_slab_middle_A": {"Ge": -0.21}, "moment_within_spheres_of_topmost_atoms_μB": {"Co": 0.31}, "their_moment_within_spheres_in_the_crystal_μB": {"Co": 0.82}}, "structure": {"cell": {"a": 2.873, "c": 13.932}, "sites": [["Co", "1a", 0, 0, 0], ["Co", "2g", 0, 0, 0.2006], ["Co", "2g", 0, 0, 0.4039], ["Al", "2h", 0.5, 0.5, 0.0998], ["Al", "2h", 0.5, 0.5, 0.2975], ["Ge", "1d", 0.5, 0.5, 0.5]], "relaxed_in": "r²SCAN", "starting_structure": "a calculated one from the Alexandria database", "slab": {"atoms": 40, "thickness_A": 27.9, "surface_cell": {"a": 4.06, "b": 4.06, "gamma": 90.0}}}, "ground_state": {"method": "r²SCAN", "program": "dft", "energy_above_hull_meV_per_atom": 37, "magnetic_order": "antiferromagnetic", "kind_of_order_is_decided_in_this_method": false}, "notes_on_the_results": {"notes": ["The remaining notes are on the crystal's structure and ground state.", "The magnetic order is undecided, since the lowest states are too close to rank with confidence."]}, "run_times": {"this_property": ["The learned potential PET-OMat, first guess at the structure, which DFT may not use (20 atoms): 8 s on 4 vCPUs (AMD EPYC).", "The learned potential PET-OMat, screening and relaxations of candidate slabs, 4 runs: from 31 s (at most 96 atoms, 1 face) to 1.8 min (at most 96 atoms, 6 faces) on 16 vCPUs (AMD EPYC), summing to 4.7 min.", "r²SCAN relaxation in a fixed cell, 3 runs (spin-polarised, cell with vacuum): from 73 s (40 atoms, 81 k-points, 4 steps) to 3.8 min (80 atoms, 26 k-points, 5 steps) on 16 vCPUs (AMD EPYC), summing to 8.4 min.", "r²SCAN single point, 6 runs (spin-polarised): from 73 s (20 atoms, 874 k-points) to 3.6 min (80 atoms, 38 k-points, cell with vacuum) on 16 vCPUs (AMD EPYC), summing to 14 min.", "Together these used 7.1 vCPU-hours.", "These runs were for 3 cuts of its faces together."]}}